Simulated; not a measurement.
{"formula": "CaYPd4", "space_group": "F-43m", "property": "relaxed structure and formation energy", "method": {"name": "r²SCAN", "program": "dft", "known_error": "On alloys and other crystals with few anions or none in our tests, it missed measured formation enthalpies by 0.05 eV per atom and volumes by 1.5% on average. Its competing phases and elements may have used any of our builds. Put on one zero, their energies agreed within 0.13 meV per atom in nine of ten, but about one magnetic run in fifty ended in another state."}, "notes": ["A learned potential took the relaxation's first steps, and DFT finished it. No distortion of lower symmetry was looked for, except any that an order of spins or orbitals brings, so the crystal may be unstable against one.", "The hull is built from a list of measured and predicted phases of these elements, in the same method. Most of those were relaxed by a learned potential and then loosely by DFT, which in a few left the potential's cell as it was.", "In our tests the cohesive energies of 22 transition metals missed by 0.4 eV per atom on average, and a compound carries its elements' errors in proportion.", "The states at the Fermi level are averaged over about 0.1 eV.", "The formation energy is relative to fcc Ca, hcp Y (ferromagnetic in r²SCAN, unlike the real metal; the moments lower that metal by about 40 meV per Y atom) and fcc Pd (ferromagnetic in r²SCAN, unlike the real metal; the moments lower that metal by about 10 meV per Pd atom).", "Our list of phases has no other structure of this formula, so none was compared."], "values": {"formation_energy_eV_per_atom": -0.761, "energy_above_hull_meV_per_atom": 54, "cohesive_energy_eV_per_atom": 4.53, "band_gap_eV": 0.0, "states_at_fermi_level_per_eV_per_atom": 0.6, "unenhanced_sommerfeld_coefficient_mJ_per_K2_per_mol_of_atoms": 1.41, "density_g_per_cm3": 8.21, "volume_Å3_per_atom": 18.7, "magnetic_order": "none", "dimensions_of_bonding": 3, "is_polar": false, "nearest_neighbours_Å": {"Pd–Pd": 2.71, "Ca–Pd": 3.17, "Y–Pd": 3.17}, "neighbours": {"Ca": "12 Pd at 3.17 Å and 4 Y at 3.32 Å", "Y": "12 Pd at 3.17 Å and 4 Ca at 3.32 Å", "Pd": "6 Pd at 2.71 Å, 3 Ca at 3.17 Å and 3 Y at 3.17 Å [icosahedron]"}, "lowest_mixture_of_other_formulas": [{"formula": "CaPd2", "space_group": "Fd-3m", "share_of_atoms": 0.5, "formation_energy_eV_per_atom": -0.716, "structure_is_from": "the Materials Project"}, {"formula": "Y3Pd5", "space_group": "Cmcm", "share_of_atoms": 0.333, "formation_energy_eV_per_atom": -0.93, "structure_is_from": "Alexandria"}, {"formula": "YPd3", "space_group": "Pm-3m", "share_of_atoms": 0.167, "formation_energy_eV_per_atom": -0.883, "structure_is_from": "the Materials Project"}], "energy_above_that_mixture_meV_per_atom": 54}, "structure": {"cell": {"a": 7.656}, "sites": [["Ca", "4a", 0, 0, 0], ["Y", "4c", 0.25, 0.25, 0.25], ["Pd", "16e", 0.625, 0.625, 0.625]], "relaxed_in": "r²SCAN", "before_relaxation": {"source": "a calculated one from the Alexandria database", "space_group": "F-43m", "cell": {"a": 7.715}, "sites": [["Ca", "4a", 0, 0, 0], ["Y", "4c", 0.25, 0.25, 0.25], ["Pd", "16e", 0.625, 0.625, 0.625]]}}, "notes_on_the_results": {"notes": ["No lower state came from starting with parallel spins."]}, "run_times": {"relaxation_and_ground_state": ["The learned potential PET-MAD, first guess at the structure, which DFT may not use (6 atoms): 14 s on 4 vCPUs (Intel Xeon).", "r²SCAN single point, 5 runs (6 atoms): from 6 s (7×7×7 k-mesh, light settings) to 8 s (7×7×7 k-mesh, spin-polarised, light settings) on 4 vCPUs (AMD EPYC), summing to 37 s.", "r²SCAN relaxation (6 atoms, 7×7×7 k-mesh, 4 steps): 11 s on 4 vCPUs (AMD EPYC).", "r²SCAN single point with band energies (6 atoms, 432 k-points, bands at 72 k-points): 17 s on 4 vCPUs (AMD EPYC).", "Together these used 5.3 vCPU-minutes."]}}